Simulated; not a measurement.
{"formula": "C10H8Cl2CoN2", "space_group": "P-1", "property": "effective masses", "method": {"name": "r²SCAN+rVV10 without spin–orbit coupling or phonons, as the bare bands' conductivity masses, averaged over each edge's carriers at 300 K", "program": "The DFT code and BoltzTraP2 26.3.1"}, "notes": ["A carrier's mass is the harmonic mean over directions.", "The distance to the next band is the least at one k-point, among the states within 0.1 eV of the edge.", "A density-of-states mass is that of one band with both spins which would hold as many carriers.", "The moments are held in their order, which a real crystal may have lost at 300 K. Another order, even of nearly the same energy, can halve or double a heavy mass.", "Values are capped at 50 mₑ. A heavier mass is only rough, and the interpolation's noise can make it far too light.", "Coordinates of k are in the reciprocal axes of the conventional cell.", "The remaining notes are on the crystal's structure and ground state.", "Without a U, the gap in r²SCAN+rVV10 of a compound with moments on an open d shell can be several times too narrow.", "r²SCAN+rVV10 can choose the wrong magnetic order, or give one to a crystal that really has none."], "caution": "Some of these results are doubtful; see the notes after them.", "structure": {"cell": {"a": 8.054, "b": 8.183, "c": 8.552, "alpha": 108.76, "beta": 107.41, "gamma": 91.36}, "sites": [["N", "2i", 0.1701, 0.4383, 0.1877], ["N", "2i", 0.2462, 0.2851, 0.9057], ["H", "2i", 0.1029, 0.4128, 0.3927], ["H", "2i", 0.1192, 0.7331, 0.5426], ["H", "2i", 0.1899, 0.9347, 0.3961], ["H", "2i", 0.2557, 0.812, 0.1223], ["H", "2i", 0.2834, 0.0555, 0.7379], ["H", "2i", 0.3254, 0.6897, 0.9001], ["H", "2i", 0.3854, 0.1978, 0.5577], ["H", "2i", 0.409, 0.5233, 0.6464], ["Co", "2i", 0.1719, 0.1757, 0.0639], ["C", "2i", 0.1361, 0.5061, 0.3376], ["C", "2i", 0.1437, 0.6836, 0.419], ["C", "2i", 0.1848, 0.7951, 0.3392], ["C", "2i", 0.2131, 0.5464, 0.1115], ["C", "2i", 0.2196, 0.726, 0.1834], ["C", "2i", 0.2574, 0.4601, 0.9529], ["C", "2i", 0.291, 0.195, 0.7669], ["C", "2i", 0.3142, 0.5491, 0.8602], ["C", "2i", 0.3481, 0.2745, 0.6682], ["C", "2i", 0.3602, 0.4547, 0.7165], ["Cl", "2i", 0.0532, 0.9026, 0.8323], ["Cl", "2i", 0.4305, 0.1426, 0.2423]], "relaxed_in": "r²SCAN+rVV10", "starting_structure": "a measured one from the Crystallography Open Database"}, "values": {"electron_mass_mₑ": 17, "electron_masses_by_direction_mₑ": {"at 11° from [110]": 11, "at 27° from [1−1−1]": 19, "at 17° from [101]": 36}, "electron_density_of_states_mass_mₑ": 6.0, "effective_density_of_conduction_states_at_300_K_per_cm3": 3.7e+20, "conduction_bottom_at": "zone-boundary point k = (0.5, 0, 0)", "distance_to_the_next_conduction_band_of_its_spin_eV": 0.01, "distance_to_the_conduction_bottom_of_the_other_spin_eV": 0.14, "hole_mass_mₑ": 39, "hole_masses_by_direction_mₑ": {"at 18° from b": 20, "at 17° from a": "over 50", "at 2° from the normal to the ab plane": "over 50"}, "hole_density_of_states_mass_mₑ": 13, "effective_density_of_valence_states_at_300_K_per_cm3": 1.1e+21, "valence_top_at": "zone-boundary point k = (0.5, 0, −0.5)", "distance_to_the_next_valence_band_of_its_spin_eV": 0.0, "distance_to_the_valence_top_of_the_other_spin_eV": 0.47}, "ground_state": {"method": "r²SCAN+rVV10", "program": "dft", "energy_above_hull_meV_per_atom": 216, "magnetic_order": "ferromagnetic", "kind_of_order_is_decided_in_this_method": false}, "notes_on_the_results": {"notes": ["The valence band comes within 0.02 eV of its top at the zone-boundary point k = (0.5, 0, 0) too.", "Holes, whose edge lies at the zone-boundary point k = (0.5, 0, −0.5): 19.5 mₑ at 18° from b, 54 at 17° from a and 150 at 2° from the normal to the ab plane, with a harmonic mean of 39.4. Their band comes within 0.02 eV of that edge at the zone-boundary point k = (0.5, 0, 0), where the gap counts as direct. Their density-of-states mass, that of one band with both spins which would hold as many carriers as all their valleys do, is 12.8 mₑ. At the edge's own wavevector, the next band of its spin lies 0.14 eV lower. Among the states within 0.1 eV of the edge, that vertical distance falls to zero. The other spin's edge lies about 0.47 eV lower.", "The gap of these bands, 1.62 eV, is well under HSE06's, 3.25, but HSE06 can overstate the gaps of such compounds, so either may be the nearer.", "The remaining notes are on the crystal's structure and ground state.", "The magnetic order is undecided, since the lowest states are too close to rank with confidence.", "The gap depends on the order: in r²SCAN+rVV10 and on the same k-points, another state, with opposed spins and no net moment, has a gap that is 0.05 eV wider."], "on_the_method": {"known_error": "We have no test on magnets or on crystals of molecules or on bands as narrow as its electrons' and holes', whose masses depend strongly on the functional, and whose real carriers often hop as small polarons."}}, "run_times": {"this_property": ["r²SCAN+rVV10 single point with band energies, 6 runs (46 atoms, 120 k-points, spin-polarised): from 38 s (bands at 7 k-points) to 2.2 min (bands at 320 k-points) on 16 vCPUs, summing to 8.4 min.", "BoltzTraP2, band interpolation and Boltzmann transport (46 atoms, 11 bands, 311 irreducible k-points): 8 s on 4 vCPUs (AMD EPYC).", "Together these used 2.2 vCPU-hours."]}}